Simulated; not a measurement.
{"formula": "Cu2Co3Mn3O16", "space_group": "Cm", "property": "effective masses", "method": {"name": "r²SCAN+U without spin–orbit coupling or phonons, as the bare bands' conductivity masses, averaged over each edge's carriers at 300 K", "program": "The DFT code and BoltzTraP2 26.3.1"}, "notes": ["A carrier's mass is the harmonic mean over directions.", "The distance to the next band is the least at one k-point, among the states within 0.1 eV of the edge.", "The masses are averaged over magnetic domains.", "A density-of-states mass is that of one band with both spins which would hold as many carriers.", "The moments are held in their order, which a real crystal may have lost at 300 K. Another order, even of nearly the same energy, can halve or double a heavy mass.", "These masses can depend strongly on the U, and with the same U two codes differed by a quarter in one of our tests. Real carriers in such a crystal may hop as small polarons, which are left out.", "Coordinates of k are in the reciprocal axes of the conventional cell.", "The remaining notes are on the crystal's structure and ground state.", "r²SCAN binds monovalent Cu in oxides too weakly against divalent Cu and the metal, by about 0.1 eV for each Cu atom in our test against measurement. So it makes Cu₂O unstable against CuO and Cu, though the real one is stable.", "r²SCAN+U can choose the wrong magnetic order, or give one to a crystal that really has none."], "caution": "Some of these results are doubtful; see the notes after them.", "values": {"electron_mass_mₑ": 15, "electron_masses_by_direction_mₑ": {"at 8° from the normal to the bc plane": 10, "along b": 17, "at 8° from c": 21}, "electron_density_of_states_mass_mₑ": 8.5, "effective_density_of_conduction_states_at_300_K_per_cm3": 6.2e+20, "conduction_bottom_at": "near k = (0.42, 0.32, −0.33)", "distance_to_the_next_conduction_band_of_its_spin_eV": 0.01, "distance_to_the_conduction_bottom_of_the_other_spin_eV": 0.17, "hole_mass_mₑ": 9.6, "hole_masses_by_direction_mₑ": {"at 3° from a": 7.9, "at 3° from the normal to the ab plane": 9.3, "along b": 13}, "hole_density_of_states_mass_mₑ": 6.4, "effective_density_of_valence_states_at_300_K_per_cm3": 4.1e+20, "valence_top_at": "near k = (0.89, 0.22, −0.51)", "distance_to_the_next_valence_band_of_its_spin_eV": 0.02, "distance_to_the_valence_top_of_the_other_spin_eV": 0.1}, "structure": {"cell": {"a": 9.736, "b": 5.607, "c": 8.76, "beta": 92.89}, "sites": [["Cu", "2a", 0, 0, 0], ["Cu", "2a", 0.3319, 0, 0.4982], ["Co", "2a", 0.4986, 0, 0.7783], ["Co", "4b", 0.0873, 0.2509, 0.2767], ["Mn", "2a", 0.8401, 0, 0.2716], ["Mn", "4b", 0.2472, 0.2471, 0.7733], ["O", "2a", 0.0075, 0, 0.3846], ["O", "2a", 0.1441, 0, 0.1494], ["O", "2a", 0.1754, 0, 0.6494], ["O", "2a", 0.3346, 0, 0.8851], ["O", "2a", 0.5138, 0, 0.3756], ["O", "2a", 0.6595, 0, 0.6659], ["O", "2a", 0.6671, 0, 0.166], ["O", "2a", 0.8347, 0, 0.8814], ["O", "4b", 0.0841, 0.258, 0.8803], ["O", "4b", 0.2543, 0.2505, 0.3797], ["O", "4b", 0.4022, 0.2159, 0.6462], ["O", "4b", 0.4281, 0.2744, 0.1486]], "relaxed_in": "r²SCAN+U (U = 2.3 eV on Co and 1.7 eV on Mn)", "starting_structure": "a calculated one from the Materials Project"}, "ground_state": {"method": "r²SCAN+U", "program": "dft", "energy_above_hull_meV_per_atom": 175, "magnetic_order": "ferrimagnetic", "kind_of_order_is_decided_in_this_method": false}, "notes_on_the_results": {"notes": ["HSE06 puts the conduction bottom at zone-boundary point k = (1, 0, 0), so the electrons' masses may differ from these.", "HSE06 puts the valence top at Γ, so the holes' masses may differ from these.", "The gap of these bands, 0.43 eV, is well under HSE06's, 1.43, but HSE06 can overstate the gaps of such compounds, so either may be the nearer.", "The real crystal may be a metal, without these band edges.", "The remaining notes are on the crystal's structure and ground state.", "One compound that might be among its lowest competing phases, Cu₅Co₁₉O₃₂ (structure by analogy, space group R3m, with 56 atoms in its primitive cell), went uncalculated, so the energy above the hull may be too low.", "The magnetic order is undecided, since the lowest states are too close to rank with confidence.", "The gap depends on the order: in r²SCAN+U and on the same k-points, another state, with opposed spins and no net moment, has a gap that is 0.15 eV narrower.", "In its magnetic order, a distortion strains the crystal by up to 1.2% and shifts atoms by up to 0.08 Å, which is averaged out in the structure that is given.", "The crystal has moments on Cu, which has no U, and in our tests on such compounds the gap in r²SCAN+U was typically a third of HSE06's."], "on_the_method": {"known_error": "We have no test on magnets or on bands as narrow as its electrons' and holes', whose masses depend strongly on the functional and the U, and whose real carriers often hop as small polarons."}}, "run_times": {"this_property": ["r²SCAN+U single point with band energies, 6 runs (24 atoms, 192 k-points, spin-polarised): from 62 s (bands at 51 k-points) to 3.2 min (bands at 320 k-points) on 16 vCPUs (AMD EPYC), summing to 13 min.", "BoltzTraP2, band interpolation and Boltzmann transport (24 atoms, 17 bands, 429 irreducible k-points): 14 s on 4 vCPUs (AMD EPYC).", "Together these used 3.4 vCPU-hours."]}}